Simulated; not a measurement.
{"formula": "GdPaO4", "space_group": "R-3m", "property": "electric field gradients and quadrupole couplings", "method": {"name": "r²SCAN", "program": "dft", "known_error": "In our tests on 74 crystals, none a known magnet or with a U, 83 quadrupole couplings lay typically 10% from the measured ones, but small ones can be far off, and in four salts with nearly degenerate d orbitals Fe's Mössbauer splittings were mostly 1.6 to 3 times too large."}, "notes": ["The gradients are for atoms at rest. Vzz is the tensor's principal value of largest size. A coupling is the size of eQVzz/h, for the isotope's tabulated quadrupole moment Q (Stone, IAEA, INDC(NDS)-0833, 2021). A site's number counts its element's sites in the structure's order.", "Spin–orbit coupling is left out, which can move the gradients at and beside Gd and Pa. In our tests it moved some heavy elements' by next to nothing, and Bi's in Bi₂Se₃ by over half.", "The gradient at Gd is less sure than the known error says: in our tests on three metals, Gd's was 0.4 to 1.6 times the measured one.", "The gradients are those of the magnetic state, whose order, uneven filling of the orbitals or slight distortion can give a site a gradient or an asymmetry that the structure's symmetry forbids. Where it makes a site's atoms differ, the largest is given. An NQR line leaves out the hyperfine field of that order, which would split it.", "The remaining notes are on the crystal's structure and ground state.", "Few compounds of Pa have been made, so a missing competing phase is likelier than usual.", "The gap in r²SCAN is typically 20 to 30% too narrow, by our tests.", "With spin–orbit coupling a gap in r²SCAN is usually too narrow, so it needn't be nearer the real one than the gap without.", "r²SCAN can choose the wrong magnetic order, or give one to a crystal that really has none."], "values": {"sites": {"Gd": {"Vzz_1e21_V_per_m2": 0.41, "asymmetry": 0.01, "isotope": "155Gd", "quadrupole_coupling_size_MHz": 12.6, "highest_NQR_line_MHz": 6.32}, "Pa": {"Vzz_1e21_V_per_m2": null}, "O1": {"Vzz_1e21_V_per_m2": -0.33, "asymmetry": 0.0, "Vzz_axis": "along c (towards a neighbouring Gd)", "isotope": "17O", "quadrupole_coupling_size_MHz": 0.206, "highest_NQR_line_MHz": 0.062}, "O2": {"Vzz_1e21_V_per_m2": -0.024, "asymmetry": 0.06, "Vzz_axis": "along c (towards a neighbouring Pa)", "isotope": "17O", "quadrupole_coupling_size_MHz": 0.015, "highest_NQR_line_MHz": 0.004}}}, "structure": {"cell": {"a": 3.873, "c": 18.394}, "sites": [["Gd", "3a", 0, 0, 0], ["Pa", "3b", 0, 0, 0.5], ["O", "6c", 0, 0, 0.1315], ["O", "6c", 0, 0, 0.3819]], "relaxed_in": "r²SCAN", "starting_structure": "a calculated one from the Alexandria database"}, "ground_state": {"method": "r²SCAN", "program": "dft", "energy_above_hull_meV_per_atom": 0, "magnetic_order": "antiferromagnetic"}, "notes_on_the_results": {"notes": ["In 10²¹ V/m², Vzz comes out as −16.6 (asymmetry 0.00) at Pa. That isn't given as a value, since the f shell may be partly filled, and this calculation can't be relied on for which of its orbitals are filled.", "By Löwdin's projections, O1's p orbital along the axis of Vzz holds 1.63 electrons, and the two across it 1.59 each on average; O2's p orbital along the axis of Vzz holds 1.60 electrons, and the two across it 1.64 each on average. These counts move charge from anions to cations, so they compare only between sites with like neighbours, and to about 0.03 electron. In our tests an imbalance of under 0.2 electron followed the gradient poorly."]}, "run_times": {"this_property": ["r²SCAN single point with electric field gradients (24 atoms, 128 k-points, spin-polarised): 32 s on 16 vCPUs (AMD EPYC).", "r²SCAN single point (24 atoms, 128 k-points, spin-polarised): 37 s on 16 vCPUs (AMD EPYC).", "Together these used 18 vCPU-minutes."]}}